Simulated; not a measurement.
{"formula": "Cu2NiTi3S8", "space_group": "R-3m", "property": "magnetic ground state among collinear orders", "method": {"name": "r²SCAN", "program": "dft", "known_error": "On metals of V to Ni other than oxides and halides in our tests, it told rightly whether a magnet has a net moment or is an antiferromagnet in 82 of 96, made strong magnets' net moments 14% too large on average, and gave moments to 13 of 22 that have no magnetic order. Its competing phases and elements may have used any of our builds. Put on one zero, their energies agreed within 0.13 meV per atom in nine of ten, but about one magnetic run in fifty ended in another state."}, "notes": ["The moments are spins alone, and a site's is that within a sphere whose radius is about 0.4 of its atom's shortest bond.", "A label such as S2 counts that element's sites, in the structure's order.", "Plain r²SCAN's moments in the antiferromagnetic metals that we tested were about right where the measured ones are large, but 1 to 2 μB too high where those are about 2 μB or less. Plain r²SCAN also gives moments, small or large, to many metals that have no magnetic order."], "caution": "Some of these results are doubtful; see the notes after them.", "values": {"magnetic_order": "antiferromagnetic", "kind_of_order_is_decided_in_this_method": true, "net_moment_μB_per_formula_unit": 0.0, "site_moments_μB": {"Ni": [1.28, -1.28], "S2": [0.03, -0.03]}, "list_of_orders": [{"order": "the ground state's order (spins opposed in none of the Ni–Ni pairs at 7.00 Å and all at 7.05 Å)", "energy_meV_per_magnetic_atom": -29}, {"order": "spins opposed in 2/3 of the Ni–Ni pairs at 7.00 Å and 2/3 at 7.05 Å", "energy_meV_per_magnetic_atom": -19.2}, {"order": "spins opposed in 2/3 of the Ni–Ni pairs at 7.00 Å and 1/3 at 7.05 Å", "energy_meV_per_magnetic_atom": -7.3}, {"order": "parallel spins", "energy_meV_per_magnetic_atom": 0}]}, "structure": {"cell": {"a": 7.004, "c": 17.335}, "sites": [["Cu", "6c", 0, 0, 0.3774], ["Ni", "3a", 0, 0, 0], ["Ti", "9d", 0.5, 0, 0.5], ["S", "6c", 0, 0, 0.2466], ["S", "18h", 0.1576, 0.8424, 0.085]], "relaxed_in": "r²SCAN", "starting_structure": "a calculated one from the Materials Project"}, "ground_state": {"method": "r²SCAN", "program": "dft", "energy_above_hull_meV_per_atom": 0}, "notes_on_the_results": {"notes": ["By their coarse meshes of k-points, the list's energies can be several meV off.", "Spins are parallel out to 7.00 Å, and opposed in all of the Ni–Ni pairs at 7.05 Å and in all at 9.94 Å. The spins form alternating (001) layers, 5.8 Å apart. With its spins parallel, the net moment is 1.94 μB per formula unit, which counts the spin outside the spheres too.", "This is the lowest state found from seven collinear starts. The list's distances and energies, per Ni, are from rougher runs with fewer k-points, on the structure relaxed from parallel spins. With the full k-points, and relaxed only where that promised a gain, this state lies 28 meV per Ni below parallel spins. Relaxing this order promised next to no gain, so its structure is the one to which the parallel start relaxed. The list leaves out the state without moments, which lies at +427.", "The ground state's bands, in r²SCAN, touch or overlap only slightly, and that functional can close a real gap."]}}